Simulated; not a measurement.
{"material": "amorphous SiO₂/largely crystalline HfO₂ with an oxide layer of 75% Al and 25% La", "family": "dipole layers between amorphous silica and largely crystalline hafnia", "design": {"dopant": "Al", "codopant": "La", "share": 25}, "added_cations_1e14_per_cm2": {"Al": 5.44, "La": 1.81}, "method": "Learned potentials made this structure. NEP89 quenched the two films, and PET-MAD relaxed them, and then, with every mass set to 25 u, melted the middle of the stack at 5000 K, held it at 3200 K for 4.5 ps, cooled it to 1400 K in 9 ps and then to 100 K, and relaxed it. r²SCAN at 500 eV (PAW, Γ point, dipole correction) then relaxed it for up to 12 steps, towards 0.12 eV/Å. Atoms tagged 0 stayed where the potentials put them, and those tagged 2 moved as one body. The undoped stacks' and crystalline oxides' values were calculated beforehand in the DFT code, with the same PAW files. A threshold shift is the vacuum step of a blank, which is the same stack with a layer of HfO₂, less this stack's.", "check_against_measurements": "This method missed its check: for six elements, differences between mean shifts were 0.32 V off, where 0.25 was allowed and predicting no change gives 0.44. That supports a large change's direction, and not its size. The other quantities are unchecked. Measured with Al alone, in other stacks: +40 mV for each 10¹⁴/cm² (Suarez-Segovia et al., IEEE Electron Device Letters), and +0.12 V for 0.56 nm of its oxide (Zheng et al., IEEE Transactions on Electron Devices, 2022).", "limits": "There is no silicon channel, gate metal or fixed charge, and the layer was put at the interface by hand. The potentials have no explicit long-range electrostatics. PET-MAD's energies favour large dipoles more than r²SCAN's do, so it probably exaggerates differences between layers. The slab's free faces can set its gap. The melt's height is fixed by an assumed volume for each oxide, which the added thickness mostly repeats.", "note": "This is one small glass. Its step scatters from glass to glass by 0.6 to 1.2 V, depending on the layer, so only the mean of many is a prediction. A state's shares are as the DFT code divides it among the atoms, and another division would give other shares.", "zero_of_the_shifts": "The blank only adds HfO₂ to HfO₂, which should shift nothing, yet its vacuum step lies 0.26 ± 0.05 V from that of the stack with no layer, for an unknown cause. So the zero of these shifts is unsure by about that much, and those from the blank were mostly more negative than the measured ones. This layer's mean shift is negative from the blank and positive from the stack with no layer, so the calculation doesn't show which way it moves a threshold.", "threshold_shift_of_all_cells_V": {"mean": -0.22, "standard_error": 0.081, "cells": 126, "mean_from_the_stack_with_no_layer": 0.052}, "r2SCAN": {"vacuum_step_hafnia_less_silica_eV": -1.292, "slab_gap_eV": 3.826, "highest_filled_state_shares": {"O": 0.93, "Si": 0.0, "Hf": 0.07, "La": 0.0, "Al": 0.0}, "lowest_empty_state_shares": {"O": 0.38, "Si": 0.0, "Hf": 0.61, "La": 0.0, "Al": 0.0}, "threshold_shift_V": -0.208, "largest_force_left_eV_per_angstrom": 0.096, "dopants": {"Al": {"effective_coordination_number": 4.01, "oxygen_bond_angstrom": 1.774, "share_of_its_oxygens_on_Si": 0.33, "share_of_its_oxygens_on_Hf": 0.71}, "La": {"effective_coordination_number": 5.06, "oxygen_bond_angstrom": 2.437, "share_of_its_oxygens_on_Si": 0.3, "share_of_its_oxygens_on_Hf": 0.8}}, "Si_O_Si_bridges": 43, "oxygens_on_one_Si": 10, "O_O_bonds": 0}, "structure_from_the_learned_potentials": {"cell_angstrom": [10.5, 10.5, 29.0], "elements": "O Si O O O O Si O O O Si O O O Si O O Si O Si O Si O O O Si O Si Si O Si Si O O O O Si O O O O O Si O O O O O Si Si Si Si O O O O O O O O Si O O Si Si Si O O Si O Si O O Hf O Hf Hf Hf Hf O Hf O Hf Hf O O Hf O Hf O Hf O Hf O O Hf O O O Hf O Hf O O O O O O O O O O Hf O O O O O O O O O O O Hf Hf Hf O Hf O O Hf O O O O Hf O Hf O Hf O O O O O O La O O Al O La Al O O O Al O O O Al Al Al", "tags": "01010000100110100100010101110100001000111101111011010101101111101001001111221122122112121211222211111221222112212122211112221221111212111222212111111111111111111111", "positions_angstrom": [[2.121, 7.28, 5.428], [6.365, 8.666, 10.192], [10.264, 1.556, 8.163], [4.496, 3.21, 13.064], [2.691, 8.242, 7.917], [8.355, 8.876, 6.982], [4.831, 10.38, 6.312], [0.05, 10.174, 6.202], [6.933, 2.414, 10.752], [6.27, 8.581, 8.55], [0.687, 0.964, 6.939], [10.401, 9.326, 11.338], [0.937, 2.707, 10.441], [10.127, 7.461, 5.799], [1.197, 8.342, 11.359], [0.096, 8.623, 8.215], [5.405, 4.219, 6.578], [5.443, 5.816, 10.369], [1.073, 3.748, 7.768], [0.381, 2.865, 8.922], [3.674, 9.359, 5.733], [10.402, 3.968, 10.903], [3.021, 3.514, 5.905], [7.633, 8.274, 11.169], [0.8, 4.905, 5.444], [5.939, 2.726, 13.643], [7.074, 3.715, 13.026], [7.511, 3.78, 11.454], [0.868, 6.426, 6.012], [6.871, 5.092, 10.773], [1.425, 3.586, 6.192], [3.498, 0.993, 8.534], [4.831, 1.484, 5.838], [4.603, 10.494, 7.904], [8.478, 0.562, 11.666], [6.742, 6.724, 6.821], [9.913, 8.779, 6.752], [4.023, 2.496, 8.136], [3.464, 0.923, 10.144], [2.784, 5.138, 13.562], [10.368, 0.428, 13.527], [8.165, 6.475, 13.104], [6.857, 8.356, 7.064], [4.231, 5.129, 11.218], [1.243, 7.574, 12.776], [9.73, 3.979, 9.409], [5.359, 7.435, 10.625], [1.055, 6.288, 7.63], [4.189, 4.816, 12.818], [7.675, 7.941, 12.793], [1.317, 7.613, 8.52], [9.503, 10.093, 12.416], [0.813, 2.128, 5.789], [8.772, 9.028, 13.402], [2.126, 0.716, 7.682], [2.427, 9.319, 11.086], [2.12, 1.186, 12.394], [6.137, 9.443, 6.068], [6.336, 1.251, 13.012], [1.272, 7.327, 10.096], [3.118, 0.187, 11.554], [0.743, 5.105, 11.564], [6.075, 3.134, 15.202], [5.452, 5.758, 7.191], [6.921, 0.947, 11.476], [3.242, 7.932, 6.4], [4.287, 6.706, 6.584], [6.179, 10.264, 10.621], [4.372, 2.923, 6.593], [5.309, 5.519, 8.798], [1.376, 0.958, 13.798], [6.267, 8.345, 13.58], [2.526, 4.842, 17.919], [8.183, 6.95, 17.22], [2.43, 3.277, 21.551], [4.18, 4.692, 22.037], [3.614, 7.89, 16.931], [9.474, 4.39, 18.835], [4.18, 9.939, 22.05], [5.934, 5.804, 21.757], [5.886, 8.841, 19.387], [9.429, 3.274, 21.555], [0.68, 4.689, 22.037], [2.512, 0.208, 19.184], [4.246, 5.848, 15.926], [2.43, 0.552, 21.754], [10.162, 8.189, 19.528], [4.179, 8.565, 23.522], [1.967, 4.998, 15.856], [7.676, 3.316, 23.51], [3.077, 1.123, 16.003], [7.677, 4.584, 19.866], [9.431, 2.023, 23.139], [2.429, 8.526, 21.567], [4.176, 3.32, 23.508], [0.681, 9.937, 22.05], [0.476, 5.309, 14.468], [6.824, 7.119, 18.894], [9.29, 8.891, 17.856], [2.415, 5.99, 19.509], [7.597, 9.902, 19.751], [7.682, 4.689, 22.04], [0.679, 6.124, 23.568], [9.452, 6.492, 18.857], [4.18, 0.88, 23.567], [5.927, 3.279, 21.553], [5.927, 8.527, 21.567], [0.723, 4.865, 19.889], [10.214, 0.578, 16.678], [0.68, 0.879, 23.569], [0.683, 3.318, 23.508], [8.363, 4.947, 17.215], [2.43, 7.27, 23.146], [4.112, 4.688, 19.939], [7.685, 6.123, 23.57], [9.43, 0.546, 21.759], [5.932, 0.552, 21.756], [4.535, 1.418, 17.495], [4.22, 7.054, 18.742], [6.768, 6.536, 15.842], [0.614, 10.105, 19.804], [9.431, 5.802, 21.752], [9.428, 8.523, 21.566], [4.18, 6.125, 23.566], [5.935, 5.362, 19.277], [7.678, 9.937, 22.052], [5.93, 2.027, 23.138], [9.407, 7.176, 15.717], [3.641, 3.12, 18.369], [3.458, 3.318, 16.093], [9.64, 2.34, 18.454], [2.431, 2.028, 23.136], [4.15, 9.753, 19.893], [2.429, 5.804, 21.752], [1.908, 7.041, 16.269], [0.37, 3.969, 16.781], [8.849, 0.446, 18.218], [7.68, 0.878, 23.572], [9.432, 7.27, 23.146], [0.68, 8.565, 23.522], [5.932, 7.272, 23.148], [1.462, 7.641, 19.033], [7.675, 8.564, 23.524], [4.324, 8.257, 15.059], [1.958, 1.769, 17.678], [7.36, 0.774, 17.113], [5.454, 4.118, 17.807], [8.672, 5.008, 14.685], [3.345, 1.849, 19.766], [5.335, 5.696, 13.495], [4.941, 9.557, 13.974], [2.154, 10.288, 14.659], [0.295, 8.872, 15.634], [1.258, 5.842, 13.002], [4.266, 10.213, 12.55], [5.508, 9.2, 17.454], [9.099, 3.711, 11.831], [5.737, 0.345, 16.807], [4.913, 0.354, 15.22], [1.454, 2.126, 14.932], [2.732, 9.762, 17.254], [0.349, 2.22, 17.008], [5.435, 6.874, 14.752], [5.023, 4.247, 16.083]]}, "structure_after_r2SCAN": {"cell_angstrom": [10.5, 10.5, 29.0], "elements": "O Si O O O O Si O O O Si O O O Si O O Si O Si O Si O O O Si O Si Si O Si Si O O O O Si O O O O O Si O O O O O Si Si Si Si O O O O O O O O Si O O Si Si Si O O Si O Si O O Hf O Hf Hf Hf Hf O Hf O Hf Hf O O Hf O Hf O Hf O Hf O O Hf O O O Hf O Hf O O O O O O O O O O Hf O O O O O O O O O O O Hf Hf Hf O Hf O O Hf O O O O Hf O Hf O Hf O O O O O O La O O Al O La Al O O O Al O O O Al Al Al", "tags": "01010000100110100100010101110100001000111101111011010101101111101001001111221122122112121211222211111221222112212122211112221221111212111222212111111111111111111111", "positions_angstrom": [[2.121, 7.28, 5.428], [6.285, 8.619, 10.187], [10.264, 1.556, 8.163], [4.42, 3.109, 12.949], [2.691, 8.242, 7.917], [8.355, 8.876, 6.982], [4.831, 10.38, 6.312], [0.05, 10.174, 6.202], [6.84, 2.357, 10.722], [6.27, 8.581, 8.55], [0.687, 0.964, 6.939], [10.24, 9.154, 11.33], [0.896, 2.729, 10.457], [10.127, 7.461, 5.799], [1.11, 8.279, 11.351], [0.096, 8.623, 8.215], [5.405, 4.219, 6.578], [5.364, 5.782, 10.369], [1.073, 3.748, 7.768], [0.381, 2.865, 8.922], [3.674, 9.359, 5.733], [10.306, 3.959, 10.869], [3.021, 3.514, 5.905], [7.538, 8.209, 11.168], [0.8, 4.905, 5.444], [5.834, 2.623, 13.585], [6.996, 3.61, 13.015], [7.414, 3.715, 11.44], [0.868, 6.426, 6.012], [6.774, 5.044, 10.805], [1.425, 3.586, 6.192], [3.498, 0.993, 8.534], [4.831, 1.484, 5.838], [4.603, 10.494, 7.904], [8.378, 0.475, 11.599], [6.742, 6.724, 6.821], [9.913, 8.779, 6.752], [4.023, 2.496, 8.136], [3.432, 0.911, 10.142], [2.679, 4.998, 13.48], [10.248, 0.366, 13.423], [8.089, 6.391, 13.084], [6.857, 8.356, 7.064], [4.114, 5.068, 11.135], [1.216, 7.514, 12.774], [9.689, 3.956, 9.361], [5.258, 7.402, 10.61], [1.055, 6.288, 7.63], [4.081, 4.707, 12.726], [7.562, 7.846, 12.785], [1.317, 7.613, 8.52], [9.364, 9.987, 12.373], [0.813, 2.128, 5.789], [8.625, 8.967, 13.404], [2.126, 0.716, 7.682], [2.241, 9.359, 11.038], [2.068, 1.166, 12.4], [6.137, 9.443, 6.068], [6.243, 1.157, 12.967], [1.268, 7.282, 10.085], [3.031, 0.159, 11.53], [0.581, 5.144, 11.519], [5.929, 2.98, 15.15], [5.452, 5.758, 7.191], [6.825, 0.884, 11.435], [3.242, 7.932, 6.4], [4.287, 6.706, 6.584], [6.073, 10.208, 10.598], [4.372, 2.923, 6.593], [5.309, 5.519, 8.798], [1.25, 0.847, 13.744], [6.135, 8.216, 13.542], [2.336, 4.601, 17.854], [8.021, 6.786, 17.176], [2.209, 3.004, 21.478], [3.959, 4.418, 21.964], [3.486, 7.656, 16.866], [9.237, 4.178, 18.767], [3.959, 9.666, 21.978], [5.713, 5.53, 21.684], [5.695, 8.616, 19.328], [9.208, 3.0, 21.482], [0.459, 4.416, 21.964], [2.318, -0.029, 19.125], [4.173, 5.661, 15.88], [2.208, 0.278, 21.682], [9.966, 7.965, 19.468], [3.958, 8.292, 23.449], [1.81, 4.76, 15.806], [7.455, 3.043, 23.437], [2.919, 0.914, 15.959], [7.457, 4.356, 19.795], [9.21, 1.75, 23.066], [2.208, 8.252, 21.494], [3.955, 3.046, 23.435], [0.46, 9.664, 21.978], [0.377, 5.153, 14.39], [6.632, 6.901, 18.835], [9.098, 8.676, 17.809], [2.194, 5.738, 19.447], [7.396, 9.673, 19.684], [7.461, 4.416, 21.968], [0.458, 5.85, 23.495], [9.255, 6.267, 18.82], [3.959, 0.607, 23.494], [5.706, 3.006, 21.48], [5.706, 8.254, 21.494], [0.512, 4.619, 19.815], [10.071, 0.347, 16.641], [0.46, 0.606, 23.496], [0.462, 3.045, 23.435], [8.165, 4.767, 17.14], [2.209, 6.997, 23.073], [3.898, 4.438, 19.877], [7.464, 5.85, 23.498], [9.209, 0.273, 21.686], [5.711, 0.278, 21.684], [4.373, 1.196, 17.433], [4.045, 6.792, 18.688], [6.664, 6.454, 15.758], [0.405, 9.871, 19.736], [9.21, 5.528, 21.68], [9.207, 8.25, 21.493], [3.959, 5.851, 23.493], [5.713, 5.159, 19.224], [7.458, 9.664, 21.98], [5.709, 1.754, 23.065], [9.322, 6.966, 15.725], [3.464, 2.881, 18.342], [3.308, 3.116, 16.029], [9.455, 2.133, 18.364], [2.21, 1.755, 23.064], [3.929, 9.478, 19.823], [2.208, 5.53, 21.679], [1.789, 6.811, 16.212], [0.184, 3.757, 16.675], [8.682, 0.234, 18.166], [7.459, 0.605, 23.499], [9.21, 6.996, 23.073], [0.459, 8.292, 23.449], [5.711, 6.999, 23.075], [1.254, 7.388, 18.967], [7.454, 8.29, 23.451], [4.149, 8.059, 14.974], [1.789, 1.561, 17.64], [7.205, 0.53, 17.041], [5.278, 3.889, 17.773], [8.582, 4.874, 14.658], [3.219, 1.575, 19.718], [5.224, 5.592, 13.394], [4.776, 9.373, 13.916], [2.008, 10.136, 14.561], [0.206, 8.663, 15.595], [1.178, 5.773, 12.972], [4.16, 10.088, 12.495], [5.326, 8.981, 17.395], [9.007, 3.642, 11.782], [5.574, 0.124, 16.745], [4.75, 0.152, 15.168], [1.29, 1.955, 14.938], [2.544, 9.528, 17.181], [0.179, 2.01, 16.938], [5.313, 6.714, 14.688], [4.865, 4.035, 16.058]]}, "run_times": ["melt and quench of 2 cells with the learned potential PET-MAD, 64 runs (164 atoms): 3,128 to 5,920 s each on 4 vCPUs (AMD EPYC).", "r²SCAN relaxation, 128 runs (164 atoms): 128 to 1,549 s each on 16 vCPUs (AMD EPYC, Intel Xeon).", "HSE06 single point, 4 runs (164 atoms): 584 to 747 s each on 16 vCPUs (Intel Xeon)."]}